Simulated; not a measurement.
{"formula": "TiFe3Rh4", "space_group": "P4/mmm", "property": "plasma frequency and Fermi velocity", "method": {"name": "r²SCAN", "program": "The DFT code and BoltzTraP2 26.3.1", "known_error": "In our tests on 28 metals, its plasma frequencies missed the measured ones by 13% in the median and were mostly too high, most of all in the magnets Fe and FeSn, at 1.7 and 2.6 times the measured."}, "notes": ["BoltzTraP2 interpolated the bands from 432 irreducible k-points. The sums over the Fermi surface are at 300 K, without spin–orbit coupling. The plasma frequency is Drude's, unscreened. All electrons are taken to have one mean free path λ, which isn't calculated. Correlations that make electrons heavier are left out.", "These are the figures of the magnetic order that is given, and can change much with that order.", "The remaining notes are on the crystal's structure and ground state.", "r²SCAN puts the magnetic metals Cr, Fe and Co too low in energy beside many of their compounds, so one that has been made can seem unstable, most of all where that element is among its competing phases.", "r²SCAN can give a metal moments that are too large, or that the real one lacks, and can choose the wrong order."], "caution": "The crystal's structure or ground state is in some doubt; see the notes after the results.", "values": {"plasma_frequency_eV": 3.53, "rms_fermi_velocity_1e5_m_per_s": 2.6, "resistivity_times_mean_free_path_1e-16_ohm_m2": 12.1, "lowest_plasma_frequency_eV": 3.02, "highest_plasma_frequency_eV": 3.75, "resistivity_times_mean_free_path_along_best_axis_1e-16_ohm_m2": 11.0, "resistivity_times_mean_free_path_along_worst_axis_1e-16_ohm_m2": 15.1, "spin_polarisation_of_current_percent": -7}, "structure": {"cell": {"a": 4.203, "c": 6.19}, "sites": [["Ti", "1a", 0, 0, 0], ["Fe", "1b", 0, 0, 0.5], ["Fe", "1c", 0.5, 0.5, 0], ["Fe", "1d", 0.5, 0.5, 0.5], ["Rh", "4i", 0, 0.5, 0.252]], "relaxed_in": "r²SCAN", "starting_structure": "a calculated one from the Alexandria database"}, "ground_state": {"method": "r²SCAN", "program": "dft", "energy_above_hull_meV_per_atom": 48, "magnetic_order": "ferromagnetic"}, "notes_on_the_results": {"notes": ["The plasma frequency is 3.75 eV in the ab plane and 3.02 along c, with a root mean square of 3.53.", "The resistivity times λ is 11.0 × 10⁻¹⁶ Ω m² in the ab plane and 15.1 along c, with a harmonic mean of 12.1.", "The mean plasma frequency is 2.41 eV for the majority spin and 2.57 eV for the minority spin, which add in squares. In these sums the two spins have 0.13 and 0.84 states per eV and atom, with root-mean-square velocities of 4.92 and 2.04 × 10⁵ m/s. With one relaxation time, the current's spin polarisation is 7%, in favour of the minority spin.", "The remaining notes are on the crystal's structure and ground state.", "The ground state leaves out spin–orbit coupling, which is strong on Rh, and can change or remove the moments, and with them the order and any gap."]}, "run_times": {"this_property": ["r²SCAN single point with band energies, 5 runs (8 atoms, 810 k-points, spin-polarised): from 11 s (bands at 75 k-points) to 23 s (bands at 320 k-points) on 16 vCPUs (AMD EPYC), summing to 86 s.", "BoltzTraP2, band interpolation and Boltzmann transport, 3 runs (8 atoms, 16 bands): from 10 s (180 irreducible k-points) to 13 s (432 irreducible k-points) on 4 vCPUs (AMD EPYC), summing to 34 s.", "Together these used 25 vCPU-minutes."]}}